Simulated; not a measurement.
{"formula": "Cs2PbZnO4", "space_group": "I-4", "property": "refractive index and optical absorption", "method": {"name": "r²SCAN by independent particles, moved to HSE06's gap, without excitons, local fields, phonons or spin–orbit coupling", "program": "dft", "known_error": "In our tests on 54 crystals with direct gaps over 1.2 eV, it missed the refractive index measured below the gap by 3% on average, while Abbe numbers were about a quarter too high, and absorption near the edge was often only half the measured."}, "notes": ["If p, d or f levels of Pb form a band edge, spin–orbit coupling mixes them, which can brighten a weak or forbidden transition, though not one that parity forbids, and can shrink the spread between polarisations.", "The onsets share the error of HSE06's gap. In our tests on 31 oxides and halides of Zn, Cd, Ga, In, Ge, Sn or Sb, HSE06's gap was nearly always narrower than the measured one, by 0.55 eV on average.", "The remaining notes are on the crystal's structure and ground state.", "The gap of an oxide of Zn, Cd, In or tetravalent Sn in r²SCAN is often half the real one."], "structure": {"cell": {"a": 6.303, "c": 8.139}, "sites": [["Cs", "2a", 0, 0, 0], ["Cs", "2c", 0, 0.5, 0.25], ["Pb", "2b", 0, 0, 0.5], ["Zn", "2d", 0, 0.5, 0.75], ["O", "8g", 0.1202, 0.255, 0.6336]], "relaxed_in": "r²SCAN", "starting_structure": "a calculated one from the Alexandria database"}, "values": {"refractive_index_at_long_wavelengths": 2.01, "electronic_permittivity": 4.03, "refractive_index_at_589_nm": 2.17, "birefringence_at_long_wavelengths": 0.048, "birefringence_at_589_nm": 0.004, "abbe_number": null, "onset_of_direct_absorption_at_1_per_μm_eV": 2.42, "onset_above_band_gap_eV": 0.03, "onset_of_direct_absorption_at_10_per_μm_eV": 2.96, "direct_absorption_at_589_nm_per_μm": 0, "efficiency_of_an_ideal_solar_cell_0.5_μm_thick_by_direct_absorption_percent": 13.6}, "ground_state": {"method": "r²SCAN", "program": "dft", "energy_above_hull_meV_per_atom": 48, "magnetic_order": "none"}, "notes_on_the_results": {"notes": ["Every transition is moved up by 1.00 eV, which makes the least direct gap 2.39 eV, as in HSE06. That is also its band gap.", "The transition across r²SCAN's least direct gap, at Γ, is weak: its Kane energy 2|p|²/m is 0.94 eV, as a mean over polarisations (0.00 across c and 2.8 along c). The first transition at that point whose mean Kane energy is 1 eV or more lies 0.35 eV higher.", "Some polarisation reaches 1 per μm at 2.39 eV, and at 2.73 eV all of them do, a spread of 0.34 eV. By axis, it is first reached at 2.73 eV across c and 2.39 eV along c.", "Up to 9 eV, the mean ε₂, smoothed by 0.1 eV, has peaks of 4.4 at 3.8 eV and 0.96 at 6.1 eV.", "The mean index rises by 0.2097 from 656 to 486 nm, for an Abbe number of 5.6, which doesn't count, since the crystal absorbs at or near those wavelengths.", "Sunlight (AM1.5G) offers 7.6 mA/cm² above the band gap of 2.39 eV, of which a film 500 nm thick on a mirror, with no reflection at its front, absorbs 7.0. With only the radiative loss of a perfect absorber with that gap, a film's efficiency would be 13.6%."]}, "run_times": {"this_property": ["HSE06 single point with band energies (8 atoms, 108 k-points, bands at 2 k-points): 33 s on 16 vCPUs (Intel Xeon).", "r²SCAN single point with independent-particle optics (8 atoms, 5×5×5 k-mesh, 66 bands, k·p interpolation between the k-points): 13 s on 4 vCPUs (AMD EPYC).", "r²SCAN single point with independent-particle optics (8 atoms, 5×5×5 k-mesh, 1 k-point for the optics, 12 empty bands): 6 s on 4 vCPUs (AMD EPYC).", "Together these used 10 vCPU-minutes."]}}